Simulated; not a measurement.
{"material": "amorphous SiO₂/largely crystalline HfO₂ with an oxide layer of 75% Ce and 25% Nb", "family": "dipole layers between amorphous silica and largely crystalline hafnia", "design": {"dopant": "Nb", "codopant": "Ce", "share": 75}, "added_cations_1e14_per_cm2": {"Ce": 5.44, "Nb": 1.81}, "method": "Learned potentials made this structure. NEP89 quenched the two films, and PET-MAD relaxed them, and then, with every mass set to 25 u, melted the middle of the stack at 5000 K, held it at 3200 K for 4.5 ps, cooled it to 1400 K in 9 ps and then to 100 K, and relaxed it. r²SCAN at 500 eV (PAW, Γ point, dipole correction) then relaxed it for up to 12 steps, towards 0.12 eV/Å. Atoms tagged 0 stayed where the potentials put them, and those tagged 2 moved as one body. The undoped stacks' and crystalline oxides' values were calculated beforehand in the DFT code, with the same PAW files. A threshold shift is the vacuum step of a blank, which is the same stack with a layer of HfO₂, less this stack's.", "check_against_measurements": "This method missed its check: for six elements, differences between mean shifts were 0.32 V off, where 0.25 was allowed and predicting no change gives 0.44. That supports a large change's direction, and not its size. The other quantities are unchecked. No measured shift was compared for Ce. No measured shift was compared for Nb.", "limits": "There is no silicon channel, gate metal or fixed charge, and the layer was put at the interface by hand. The potentials have no explicit long-range electrostatics. PET-MAD's energies favour large dipoles more than r²SCAN's do, so it probably exaggerates differences between layers. The slab's free faces can set its gap. The melt's height is fixed by an assumed volume for each oxide, which the added thickness mostly repeats.", "note": "This is one small glass. Its step scatters from glass to glass by 0.6 to 1.2 V, depending on the layer, so only the mean of many is a prediction. A state's shares are as the DFT code divides it among the atoms, and another division would give other shares.", "zero_of_the_shifts": "The blank only adds HfO₂ to HfO₂, which should shift nothing, yet its vacuum step lies 0.26 ± 0.05 V from that of the stack with no layer, for an unknown cause. So the zero of these shifts is unsure by about that much, and those from the blank were mostly more negative than the measured ones.", "threshold_shift_of_all_cells_V": {"mean": -0.548, "standard_error": 0.058, "cells": 121, "mean_from_the_stack_with_no_layer": -0.285}, "r2SCAN": {"vacuum_step_hafnia_less_silica_eV": -2.056, "slab_gap_eV": 1.353, "highest_filled_state_shares": {"O": 0.87, "Si": 0.0, "Hf": 0.02, "Ce": 0.11, "Nb": 0.0}, "lowest_empty_state_shares": {"O": 0.03, "Si": 0.0, "Hf": 0.0, "Ce": 0.97, "Nb": 0.0}, "threshold_shift_V": 0.411, "largest_force_left_eV_per_angstrom": 0.075, "dopants": {"Ce": {"effective_coordination_number": 4.93, "oxygen_bond_angstrom": 2.225, "share_of_its_oxygens_on_Si": 0.46, "share_of_its_oxygens_on_Hf": 0.5}, "Nb": {"effective_coordination_number": 4.27, "oxygen_bond_angstrom": 1.88, "share_of_its_oxygens_on_Si": 0.25, "share_of_its_oxygens_on_Hf": 0.38}}, "Si_O_Si_bridges": 40, "oxygens_on_one_Si": 16, "O_O_bonds": 0}, "structure_from_the_learned_potentials": {"cell_angstrom": [10.5, 10.5, 29.0], "elements": "O Si Si O O Si Si O O Si O O Si O O O O O Si O O O O O O O O O Si O O Si O O O Si Si O O O Si O O O Si O O Si O O Si Si Si O Si O O O O Si O O Si Si Si O Si Si O O O O O O Hf O Hf Hf O O O O Hf Hf O Hf O O O O O O Hf Hf O O Hf Hf O O Hf O O Hf Hf O O O O Hf Hf O O Hf O O Hf O O O O O Hf O O Hf O Hf O Hf O O O O Hf O O O Hf O O O O Hf O O Ce Ce O Ce O O O O O Ce O O O O O O Nb O Nb O Ce O Ce", "tags": "0111010000010110100011110101010100000000111101111010001110010101110110011122112221212211122212112211221222211112112111221212121112222212112211211111111111111111111111111", "positions_angstrom": [[0.079, 10.281, 7.384], [8.588, 5.348, 12.876], [7.275, 5.859, 10.249], [0.699, 3.501, 9.512], [1.404, 2.57, 7.181], [7.105, 3.425, 8.804], [5.028, 10.358, 6.749], [2.867, 2.865, 5.07], [10.083, 4.404, 7.404], [9.795, 4.608, 5.793], [2.537, 8.238, 8.153], [8.568, 3.036, 9.302], [1.362, 2.436, 5.559], [8.207, 8.488, 12.069], [3.638, 9.836, 10.486], [9.0, 10.304, 5.225], [6.334, 9.538, 10.599], [5.268, 10.115, 8.328], [1.043, 3.939, 7.98], [8.203, 4.44, 5.442], [8.714, 9.478, 9.426], [5.869, 5.978, 11.054], [1.84, 8.983, 18.153], [1.962, 8.809, 12.402], [4.459, 1.349, 6.445], [5.166, 10.332, 15.775], [0.972, 0.906, 5.169], [4.821, 7.787, 9.479], [0.024, 10.211, 5.747], [5.699, 3.765, 12.682], [4.045, 9.175, 6.216], [5.814, 2.555, 11.552], [6.815, 3.069, 7.225], [0.403, 8.743, 5.226], [2.076, 5.134, 7.586], [9.358, 0.05, 8.437], [3.682, 5.298, 7.808], [0.218, 3.483, 5.032], [10.279, 6.094, 5.343], [7.656, 1.917, 5.106], [4.497, 6.509, 10.381], [4.4, 9.189, 18.285], [8.321, 5.179, 11.276], [4.192, 2.156, 11.567], [0.621, 7.326, 5.966], [3.964, 5.339, 9.388], [6.973, 1.588, 12.08], [4.976, 9.373, 9.732], [1.072, 9.212, 9.916], [2.228, 7.192, 5.755], [2.106, 9.764, 11.076], [4.264, 2.882, 5.916], [7.805, 0.562, 5.97], [8.265, 0.832, 7.516], [9.941, 2.554, 10.01], [6.055, 2.888, 9.95], [7.04, 5.045, 8.883], [6.435, 10.212, 5.966], [4.238, 3.925, 7.174], [3.081, 5.79, 15.483], [4.31, 6.599, 7.054], [0.993, 6.682, 9.911], [3.308, 7.849, 6.764], [3.053, 1.456, 12.536], [1.118, 7.892, 8.867], [10.116, 1.069, 9.434], [7.058, 3.302, 5.654], [7.763, 8.756, 10.53], [3.52, 6.644, 11.635], [5.545, 3.432, 5.037], [0.199, 7.421, 7.55], [7.362, 6.172, 13.601], [9.85, 7.286, 20.338], [4.275, 5.663, 18.397], [4.304, 3.79, 22.442], [0.422, 3.792, 23.916], [5.657, 9.103, 19.878], [3.273, 7.504, 18.367], [5.719, 5.545, 21.959], [3.19, 5.54, 22.154], [2.864, 0.288, 23.965], [1.816, 4.654, 11.84], [6.967, 2.039, 23.542], [0.571, 5.562, 19.889], [8.441, 5.54, 22.154], [6.968, 9.038, 23.543], [4.539, 0.286, 20.399], [9.52, 9.097, 18.396], [7.83, 5.076, 16.7], [8.113, 7.288, 23.966], [5.673, 3.793, 23.914], [5.716, 2.042, 21.957], [3.644, 3.676, 18.0], [1.719, 9.037, 23.544], [7.824, 0.056, 16.987], [5.243, 3.672, 16.746], [1.718, 5.538, 23.545], [4.305, 7.29, 22.444], [7.784, 10.177, 14.044], [7.015, 0.087, 19.845], [1.718, 2.039, 23.542], [0.422, 0.292, 23.916], [9.832, 0.232, 20.376], [9.555, 3.79, 22.442], [9.554, 7.291, 22.443], [0.422, 7.294, 23.918], [0.468, 2.043, 21.959], [1.776, 0.412, 19.715], [7.47, 2.35, 18.736], [8.836, 3.85, 18.129], [5.773, 5.674, 19.791], [3.191, 9.039, 22.154], [2.579, 4.544, 16.431], [8.659, 1.982, 13.163], [8.114, 0.288, 23.965], [9.873, 3.785, 20.216], [8.646, 0.504, 18.748], [4.902, 3.755, 20.098], [2.863, 7.286, 23.967], [3.19, 2.041, 22.153], [1.885, 0.803, 11.598], [8.44, 9.04, 22.154], [2.947, 0.28, 18.015], [2.864, 3.789, 23.968], [1.965, 4.01, 19.586], [9.554, 0.29, 22.441], [3.195, 7.202, 16.318], [5.791, 1.875, 19.802], [3.806, 0.258, 13.328], [4.303, 0.29, 22.442], [5.672, 0.294, 23.915], [0.469, 5.544, 21.96], [8.44, 2.041, 22.152], [5.672, 7.293, 23.918], [0.528, 8.997, 19.756], [0.468, 9.043, 21.958], [10.033, 5.612, 18.182], [4.483, 1.739, 18.313], [6.969, 5.538, 23.544], [5.719, 9.043, 21.96], [6.725, 7.572, 19.027], [2.569, 2.586, 13.602], [8.114, 3.788, 23.967], [0.893, 2.241, 19.746], [4.524, 7.374, 20.326], [7.713, 7.32, 9.798], [0.97, 2.432, 15.645], [3.586, 4.524, 12.724], [9.914, 6.194, 13.132], [8.433, 7.118, 17.764], [7.162, 2.166, 14.964], [9.76, 2.46, 11.608], [2.454, 0.134, 16.04], [10.138, 1.458, 14.429], [2.076, 2.201, 17.805], [3.53, 9.295, 14.704], [9.992, 1.963, 18.343], [10.034, 3.548, 16.41], [5.577, 8.347, 13.893], [8.516, 3.92, 13.631], [4.506, 5.367, 14.761], [2.205, 6.02, 14.14], [7.352, 8.134, 13.87], [7.526, 5.096, 19.215], [6.878, 0.414, 15.484], [7.876, 7.923, 15.668], [1.192, 6.691, 12.066], [1.849, 7.097, 19.724], [6.457, 4.335, 15.219]]}, "structure_after_r2SCAN": {"cell_angstrom": [10.5, 10.5, 29.0], "elements": "O Si Si O O Si Si O O Si O O Si O O O O O Si O O O O O O O O O Si O O Si O O O Si Si O O O Si O O O Si O O Si O O Si Si Si O Si O O O O Si O O Si Si Si O Si Si O O O O O O Hf O Hf Hf O O O O Hf Hf O Hf O O O O O O Hf Hf O O Hf Hf O O Hf O O Hf Hf O O O O Hf Hf O O Hf O O Hf O O O O O Hf O O Hf O Hf O Hf O O O O Hf O O O Hf O O O O Hf O O Ce Ce O Ce O O O O O Ce O O O O O O Nb O Nb O Ce O Ce", "tags": "0111010000010110100011110101010100000000111101111010001110010101110110011122112221212211122212112211221222211112112111221212121112222212112211211111111111111111111111111", "positions_angstrom": [[0.079, 10.281, 7.384], [8.669, 5.368, 12.747], [7.328, 5.854, 10.174], [0.737, 3.482, 9.508], [1.404, 2.57, 7.181], [7.176, 3.436, 8.76], [5.028, 10.358, 6.749], [2.867, 2.865, 5.07], [10.083, 4.404, 7.404], [9.795, 4.608, 5.793], [2.537, 8.238, 8.153], [8.622, 3.021, 9.272], [1.362, 2.436, 5.559], [8.316, 8.558, 12.002], [3.648, 9.792, 10.43], [9.0, 10.304, 5.225], [6.332, 9.503, 10.611], [5.268, 10.115, 8.328], [1.043, 3.939, 7.98], [8.203, 4.44, 5.442], [8.72, 9.466, 9.393], [5.917, 5.93, 10.985], [2.348, 8.997, 17.711], [2.058, 8.876, 12.428], [4.459, 1.349, 6.445], [4.938, 10.591, 15.716], [0.972, 0.906, 5.169], [4.877, 7.767, 9.413], [0.024, 10.211, 5.747], [5.83, 3.716, 12.58], [4.045, 9.175, 6.216], [5.912, 2.518, 11.451], [6.815, 3.069, 7.225], [0.403, 8.743, 5.226], [2.076, 5.134, 7.586], [9.358, 0.05, 8.437], [3.682, 5.298, 7.808], [0.218, 3.483, 5.032], [10.279, 6.094, 5.343], [7.656, 1.917, 5.106], [4.555, 6.507, 10.326], [4.889, 9.24, 17.938], [8.431, 5.194, 11.152], [4.276, 2.159, 11.43], [0.621, 7.326, 5.966], [3.981, 5.318, 9.387], [7.048, 1.52, 11.958], [4.999, 9.345, 9.702], [1.072, 9.102, 9.987], [2.228, 7.192, 5.755], [2.14, 9.762, 11.042], [4.264, 2.882, 5.916], [7.805, 0.562, 5.97], [8.265, 0.832, 7.516], [9.983, 2.536, 9.995], [6.113, 2.904, 9.877], [7.117, 5.056, 8.805], [6.435, 10.212, 5.966], [4.238, 3.925, 7.174], [3.304, 5.87, 15.265], [4.31, 6.599, 7.054], [1.035, 6.587, 9.846], [3.308, 7.849, 6.764], [3.18, 1.426, 12.41], [1.132, 7.838, 8.854], [10.139, 1.032, 9.456], [7.058, 3.302, 5.654], [7.777, 8.766, 10.488], [3.578, 6.684, 11.574], [5.545, 3.432, 5.037], [0.199, 7.421, 7.55], [7.412, 6.217, 13.392], [10.334, 7.338, 19.857], [4.739, 5.714, 18.032], [4.852, 3.845, 21.99], [0.97, 3.848, 23.465], [6.229, 9.191, 19.438], [3.799, 7.556, 18.07], [6.268, 5.6, 21.508], [3.738, 5.595, 21.702], [3.412, 0.344, 23.513], [1.846, 4.661, 11.863], [7.516, 2.094, 23.091], [1.057, 5.584, 19.443], [8.989, 5.596, 21.703], [7.517, 9.094, 23.091], [5.1, 0.337, 19.974], [10.015, 9.184, 17.902], [8.183, 5.203, 16.385], [8.661, 7.344, 23.515], [6.221, 3.848, 23.463], [6.265, 2.098, 21.505], [3.982, 3.728, 17.732], [2.267, 9.093, 23.092], [7.676, -0.096, 16.854], [5.561, 3.746, 16.471], [2.267, 5.594, 23.093], [4.853, 7.346, 21.992], [7.653, 10.23, 13.966], [7.59, 0.187, 19.555], [2.266, 2.094, 23.091], [0.971, 0.348, 23.464], [10.353, 0.356, 19.877], [10.104, 3.845, 21.991], [10.103, 7.347, 21.991], [0.97, 7.35, 23.467], [1.016, 2.099, 21.507], [2.312, 0.412, 19.246], [7.922, 2.369, 18.23], [9.267, 3.875, 17.714], [6.271, 5.723, 19.377], [3.739, 9.094, 21.703], [2.841, 4.683, 16.269], [8.687, 1.942, 13.107], [8.662, 0.344, 23.513], [10.35, 3.792, 19.74], [9.078, 0.498, 18.256], [5.379, 3.809, 19.701], [3.411, 7.342, 23.515], [3.738, 2.097, 21.702], [1.95, 0.814, 11.522], [8.988, 9.096, 21.703], [3.429, 0.302, 17.435], [3.413, 3.844, 23.516], [2.423, 3.994, 19.232], [10.102, 0.346, 21.99], [3.612, 7.284, 16.029], [6.278, 1.932, 19.374], [3.98, 0.218, 13.126], [4.852, 0.346, 21.99], [6.22, 0.35, 23.464], [1.018, 5.6, 21.508], [8.989, 2.096, 21.701], [6.22, 7.348, 23.466], [1.036, 9.058, 19.279], [1.017, 9.098, 21.507], [10.523, 5.624, 17.735], [4.89, 1.802, 17.958], [7.517, 5.594, 23.092], [6.267, 9.098, 21.508], [7.231, 7.592, 18.626], [2.711, 2.537, 13.494], [8.663, 3.844, 23.515], [1.326, 2.17, 19.282], [5.059, 7.447, 19.902], [7.716, 7.335, 9.766], [1.139, 2.271, 15.378], [3.7, 4.5, 12.539], [9.979, 6.2, 13.082], [8.918, 7.104, 17.378], [7.265, 2.177, 14.883], [9.816, 2.463, 11.591], [2.399, 0.106, 15.618], [10.161, 1.302, 14.28], [2.503, 2.205, 17.37], [3.46, 9.167, 14.375], [10.452, 1.935, 17.791], [10.256, 3.604, 15.932], [5.647, 8.368, 14.004], [8.555, 3.931, 13.488], [4.639, 5.337, 14.464], [2.34, 6.256, 14.026], [7.433, 8.191, 13.749], [8.032, 5.122, 18.864], [6.733, 0.476, 15.398], [8.241, 7.935, 15.378], [1.235, 6.707, 11.989], [2.328, 7.138, 19.351], [6.664, 4.423, 14.947]]}, "run_times": ["melt and quench of 2 cells with the learned potential PET-MAD, 64 runs (169 atoms): 2,095 to 5,695 s each on 4 vCPUs (AMD EPYC, Intel Xeon).", "r²SCAN relaxation, 127 runs (169 atoms): 546 to 6,864 s each on 16 vCPUs (AMD EPYC, Intel Xeon).", "HSE06 single point, 4 runs (169 atoms): 672 to 1,962 s each on 16 vCPUs (AMD EPYC, Intel Xeon).", "r²SCAN relaxation, with no result as it passed its time limit: 21,604 s on 16 vCPUs (Intel Xeon)."]}